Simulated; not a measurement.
{"formula": "BaCu", "space_group": "P6_3/mmc", "property": "relaxed structure and formation energy", "method": {"name": "r²SCAN+rVV10", "program": "dft", "known_error": "On layered crystals in our tests, it missed measured formation enthalpies by 0.08 eV per atom and volumes by 1.9% on average."}, "notes": ["A learned potential took the relaxation's first steps, and DFT finished it. No distortion of lower symmetry was looked for, except any that an order of spins or orbitals brings, so the crystal may be unstable against one.", "The hull is built from a list of measured and predicted phases of these elements, in the same method. Most of those were relaxed by a learned potential and then loosely by DFT, which in a few left the potential's cell as it was.", "In our tests the cohesive energies of 22 transition metals missed by 0.4 eV per atom on average, and a compound carries its elements' errors in proportion.", "The states at the Fermi level are averaged over about 0.1 eV.", "A label such as Cu1 counts that element's sites, in the structure's order.", "The formation energy is relative to bcc Ba and fcc Cu."], "values": {"formation_energy_eV_per_atom": -0.016, "energy_above_hull_meV_per_atom": 0, "cohesive_energy_eV_per_atom": 3.2, "band_gap_eV": 0.0, "states_at_fermi_level_per_eV_per_atom": 0.51, "unenhanced_sommerfeld_coefficient_mJ_per_K2_per_mol_of_atoms": 1.21, "density_g_per_cm3": 4.79, "volume_Å3_per_atom": 34.81, "magnetic_order": "none", "dimensions_of_bonding": 2, "is_polar": false, "nearest_neighbours_Å": {"Cu–Cu": 2.55, "Ba–Cu": 3.28}, "neighbours": {"Ba": "6 Cu at 3.28 Å", "Cu1": "3 Cu at 2.55 Å and 6 Ba at 3.28 Å", "Cu2": "3 Cu at 2.55 Å and 6 Ba at 3.28 Å"}, "lowest_mixture_of_other_formulas": [{"formula": "BaCu13", "space_group": "Fm-3c", "share_of_atoms": 0.538, "formation_energy_eV_per_atom": -0.004, "structure_is_from": "the Materials Project"}, {"formula": "Ba", "share_of_atoms": 0.462}], "energy_above_that_mixture_meV_per_atom": -14}, "structure": {"cell": {"a": 4.425, "c": 16.42}, "sites": [["Ba", "4f", "1/3", "2/3", 0.6247], ["Cu", "2b", 0, 0, 0.25], ["Cu", "2c", "1/3", "2/3", 0.25]], "relaxed_in": "r²SCAN+rVV10", "before_relaxation": {"source": "a calculated one from the Materials Project", "space_group": "P6_3/mmc", "cell": {"a": 4.435, "c": 16.861}, "sites": [["Ba", "4f", "1/3", "2/3", 0.6238], ["Cu", "2b", 0, 0, 0.25], ["Cu", "2c", "1/3", "2/3", 0.25]]}}, "notes_on_the_results": {"notes": ["The strongest bonds, judged by their lengths, form layers, and the shortest contact between those is Ba–Ba at 4.83 Å.", "Learned potentials relaxed some other structures of this formula and put them higher, and DFT didn't calculate them, so one may still be lower. The nearest are in space groups P2_1/m and Pnma, and are estimated to lie about 30 and 35 meV per atom higher.", "The relaxed crystal is itself among the listed phases, one from the Materials Project, and the Materials Project or the COD lists a sample in its space group.", "No lower state came from starting with parallel or opposed spins."]}, "run_times": {"relaxation_and_ground_state": ["r²SCAN+rVV10 single point, 8 runs (8 atoms): from 10 s (192 k-points, light settings) to 2.2 min (192 k-points, spin-polarised, light settings) on 4 vCPUs (AMD EPYC), summing to 7.4 min.", "r²SCAN+rVV10 single point, 2 runs (16 atoms, 96 k-points, spin-polarised, light settings): 43 to 59 s each on 16 vCPUs (AMD EPYC).", "r²SCAN+rVV10 relaxation, 2 runs (8 atoms, 6 steps): 39 s (243 k-points) and 45 s (363 k-points) on 16 vCPUs.", "r²SCAN+rVV10 single point with band energies (8 atoms, 243 k-points, bands at 90 k-points): 33 s on 16 vCPUs (AMD EPYC).", "Together these used 88 vCPU-minutes."]}}